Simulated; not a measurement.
{"formula": "ZnSO4·7H2O", "space_group": "P2_12_12_1", "property": "the elastic constants, and the bulk, shear and Young's moduli", "method": {"name": "small strains, starting from the crystal as relaxed in r²SCAN", "program": "our DFT code", "run_in": "r²SCAN", "as_run": ["Our DFT code strained the relaxed crystal, in r²SCAN."], "in_general": "The cell is strained slightly along each independent direction, its atoms are relaxed, and the elastic constants are read from the stresses, in the ground state's own method and magnetic order. The moduli are Hill's means for a dense polycrystal at 0 K. They say how a perfect crystal gives at first, and nothing of when it yields or breaks. Our DFT code, VASP or ABINIT gives the forces and stresses, and our own scripts fit the constants to them. Outside our DFT code they also relax the atoms, and they correct VASP's stress for its cutoff.", "caveats": ["The moduli of chains, molecules or separate atoms can depend strongly on how dispersion forces are treated. In our tests on seven such crystals, rVV10 multiplied r²SCAN's bulk modulus by 1.0 to 2.1, most in a noble gas and least in those with hydrogen bonds."]}, "notes": ["Our DFT code strained the relaxed crystal, in r²SCAN.", "The moduli of chains, molecules or separate atoms can depend strongly on how dispersion forces are treated. In our tests on seven such crystals, rVV10 multiplied r²SCAN's bulk modulus by 1.0 to 2.1, most in a noble gas and least in those with hydrogen bonds."], "values": {"bulk_modulus_in_GPa": 27, "shear_modulus_in_GPa": 11, "Young's_modulus_in_GPa": 30}, "structure": {"cell": {"a": 6.712, "b": 11.812, "c": 11.985}, "sites": [["Zn", "4a", 0.0398, 0.082, 0.396], ["H", "4a", -0.0115, 0.5181, 0.3667], ["H", "4a", 0.0192, 0.8962, 0.5266], ["H", "4a", 0.0257, 0.6368, 0.8883], ["H", "4a", 0.0496, 0.5662, 0.4829], ["H", "4a", 0.1032, 0.2679, 0.2804], ["H", "4a", 0.1299, 0.7658, 0.1963], ["H", "4a", 0.0945, 0.9043, -0.0023], ["H", "4a", 0.2252, 0.5821, 0.9383], ["H", "4a", 0.1667, 0.7794, 0.9664], ["H", "4a", 0.1994, 0.8797, 0.4452], ["H", "4a", 0.1888, 0.4208, 0.7234], ["H", "4a", 0.1986, 0.9193, 0.7254], ["H", "4a", 0.2436, 0.5443, 0.6815], ["H", "4a", 0.2532, 0.9539, 0.247], ["S", "4a", 0.0034, 0.2216, 0.8215], ["O", "4a", 0.0002, 0.2431, 0.3331], ["O", "4a", 0.0163, 0.3473, 0.8234], ["O", "4a", 0.0636, 0.5003, 0.4344], ["O", "4a", 0.069, 0.1747, 0.9292], ["O", "4a", 0.0712, 0.9191, 0.4541], ["O", "4a", 0.1086, 0.6302, 0.9551], ["O", "4a", 0.1351, 0.1777, 0.73], ["O", "4a", 0.2034, 0.6861, 0.7018], ["O", "4a", 0.1914, 0.0295, 0.2453], ["O", "4a", 0.193, 0.8599, 0.9557], ["O", "4a", 0.2364, 0.5369, 0.1675]], "relaxed_in": "r²SCAN", "starting_structure": "a measured one from the Crystallography Open Database"}, "notes_on_the_results": {"notes": ["Elastic constants in GPa (atoms relaxed under strains of about 1%, x along a and y in the plane of a and b): C₁₁ = 39.5, C₁₂ = 22.6, C₁₃ = 21.9, C₂₂ = 42.5, C₂₃ = 20.6, C₃₃ = 35.8, C₄₄ = 11.6, C₅₅ = 10.8, C₆₆ = 18.8.", "A polycrystal, by Hill's mean: bulk modulus 27.4 GPa, shear modulus 11.3 GPa, Young's modulus 29.8 GPa, Poisson's ratio 0.32."]}, "run_times": {"this_calculation": ["Our DFT code, r²SCAN relaxation in a fixed cell for the elastic constants, 7 runs (108 atoms, 24 k-points): from 26 s (1 step) to 3.2 min (6 steps) on 16 vCPUs, summing to 11 min."]}}